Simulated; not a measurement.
{"formula": "Sc3RuGa3Ge2", "space_group": "P-62m", "property": "optical response and colour of a metal", "method": {"name": "r²SCAN", "program": "dft", "known_error": "In our tests on 21 metals, its reflectance near 633 nm missed the measured one by 4 percentage points in the median, but by 19 to 28 in copper, TiN and AuAl₂, and in an earlier test by 38 in VN."}, "notes": ["The spectrum is that of independent particles, without local fields or spin–orbit coupling. The free electrons' damping isn't calculated, but taken as 0.1 eV. The transitions between bands are smeared by 0.1 eV, and their lifetimes, which would smooth peaks and dips, are left out.", "A reflectance is a flat surface's at normal incidence, and the colour is that of its mirror reflection in daylight. They and ε are means over polarisations. The film is free-standing and has that mean ε, and the sunlight is AM1.5G. The sphere is far smaller than the wavelength, and a value for a range is a mean over photon energy.", "The lowest plasmon is taken as the first energy at which ε₁ rises through zero with an ε₂ under 2, or under 5 if that zero is sharp. The strongest peak of energy loss can lie far higher. Over 8 eV ε₁ often grazes zero, so the plasmon can be many eV wide, and another zero could have counted. Its energy hasn't been tested against measurement."], "structure": {"cell": {"a": 6.659, "c": 4.068}, "sites": [["Sc", "3f", 0.4155, 0, 0], ["Ru", "1a", 0, 0, 0], ["Ga", "3g", 0.7629, 0, 0.5], ["Ge", "2d", "1/3", "2/3", 0.5]], "relaxed_in": "r²SCAN", "starting_structure": "a calculated one from the Alexandria database"}, "values": {"unscreened_plasma_energy_of_free_electrons_eV": 2.23, "least_unscreened_plasma_energy_over_polarisations_eV": 2.01, "polarisation_of_plasmon_and_onset": "along c", "lowest_plasmon_eV": 15.89, "interband_onset_eV": null, "reflectance_percent": {"450 nm": 54, "550 nm": 48, "633 nm": 49, "650 nm": 50}, "permittivity_at_633_nm": {"ε1": 12, "ε2": 20}, "interband_ε2": {"0.5 eV": 17, "0.75 eV": 21, "1 eV": 26, "1.25 eV": 17, "1.5 eV": 18, "2 eV": 19, "3 eV": 23, "5 eV": 10}, "colour_CIELAB": {"L*": 75, "a*": 2, "b*": -5, "C*": 5}, "sunlight_absorbed_by_an_opaque_piece_percent": 50, "daylight_through_a_10_nm_film_percent": 21, "width_of_hyperbolic_range_eV": 0.0, "absorption_of_a_small_sphere_in_water_um2_per_um3": {"400 to 700 nm": 8.4, "700 to 1350 nm": 3.6}, "mean_interband_ε2_from_800_to_2500_nm": 20}, "ground_state": {"method": "r²SCAN", "program": "dft", "energy_above_hull_meV_per_atom": 0, "magnetic_order": "none"}, "notes_on_the_results": {"notes": ["The free electrons' plasma energy is 2.23 eV (2.0 across c and 2.6 along c). The plasmon is given for light polarised along c, where the crystal conducts best. That polarisation's ε₁ first rises through zero at 0.55 eV, but with an ε₂ of 20 that is too damped to count as a plasmon. The lowest zero that is sharp, or has little loss, is the plasmon at 15.89 eV.", "Up to 8 eV, the mean ε₂ of the transitions between bands has local peaks of 26 at 1.0 eV, 22 at 1.8 eV and 27 at 2.7 eV. For light polarised along c, the ε₂ of the transitions between bands is already over 1 at 0.3 eV, the lowest energy that is looked at, so no onset is given. A clear window, in which it stays under 1 just above the plasmon, is looked for only where the plasmon lies under 5 eV.", "Between 0.5 and 5 eV, a small sphere of it in water absorbs with its most prominent peak at 1.23 eV, where its cross-section for each volume is 4.3 μm² per μm³ and ε is 10 + 16i for the polarisation that absorbs most. By 5 eV that cross-section has risen further, to 52. The sphere's plasmon needs ε₁ near −3.5 and a small ε₂.", "From 3.22 eV to 3.44 eV, ε₁ is negative for one polarisation and positive for another, and that is the widest of several such stretches. But to count as hyperbolic it has to be larger in size than ε₂ in both, and no such range is 0.05 eV wide. Within that stretch it comes nearest at 3.24 eV, where ε is 0.68 + 22i across c and −0.77 + 22i along c."]}, "run_times": {"this_property": ["r²SCAN single point with independent-particle optics (9 atoms, 539 k-points, 67 empty bands): 53 min on 4 vCPUs (AMD EPYC)."]}}